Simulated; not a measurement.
{"material": "amorphous Ge₇Se₈₆S₇", "family": "selector and phase-change alloys", "design": {"base": "Se", "second": "Ge", "second_percent": 7, "third": "S", "third_percent": 7, "fourth": null, "fourth_percent": 0}, "nominal_atomic_percent": {"Ge": 7.0, "S": 7.0, "Se": 86.0}, "method": "One cell of this glass, which learned potentials quenched from the melt and DFT then relaxed. One cell's values scatter about the glass's. The melts were cooled under a load, which was chosen to bring six trial glasses near their measured densities. So fast a quench leaves more disorder than a real glass has, and the composition may really crystallise or unmix. VASP then calculated the cells in r²SCAN+rVV10 at one k-point, without spin. A cell counts as relaxed if no force is over 0.15 eV/Å. A learned potential proposes how the ions follow a strain or a field, and directions in which it slides are pinned. That can leave one cell's modulus a fifth too high. The moduli are Voigt's averages, an upper bound. Neighbours are counted within 0.4 Å of the sum of their covalent radii but not across four-membered rings, and their means are over the atoms. The mean bond length averages each kind of bond's median. The formation energy is from the elements' crystals and molecules, whose runs had their own cutoff and k-meshes, with no correction. The electrons' responses are plain r²SCAN's. The spectrum is of independent electrons on a finer mesh, with the empty bands raised by HSE06's shift. Tauc's line is fitted where α is 100,000 to 400,000 per cm. The index is at 1550 nm, from that spectrum alone. The index leaves out the defects' absorption, below the Tauc gap or under 0.25 eV in r²SCAN. A nearly gapless cell's index can be a fifth from the others'.", "check_against_measurements": {"summary": "Against measurements on chalcogenide films and glasses, this method's mean error, and its root-mean-square error in a change, were: density 3% low and 4% (32 cases, and 1 with no value); Young's modulus 14% low and 20% (32 cases); index 7% high and 11% (18 cases); dielectric constant κ 4% high and 24% (8 cases, and 2 with no value); Tauc gap 22% low and 29% (27 cases). Over amorphous materials of all sorts, they were 1% high and 2% for 50 bond lengths, and 1% high and 13% for 53 coordination numbers. Between like materials the Tauc gap did no better than predicting no change. There were too few cases to judge dielectric constant κ. No formation energy or thermal conductivity was compared.", "properties": {"density": {"bar": "met", "least_change_taken_as_resolved": "10%"}, "Young's modulus": {"bar": "missed, with an error in a change of 20%, against a bar of 13% and 44% for predicting no change", "least_change_taken_as_resolved": "22%"}, "refractive index": {"bar": "missed, with an error in a change of 11%, against a bar of 3.5% and 22% for predicting no change", "least_change_taken_as_resolved": "13%"}, "mean bond length": {"bar": "missed, with an error in a change of 2.7% among films, against a bar of 2% and 22% for predicting no change", "least_change_taken_as_resolved": "4%"}, "mean coordination number": {"bar": "missed, with an error in a change of 13% (15% among films), against a bar of 10% and 69% for predicting no change", "least_change_taken_as_resolved": "17%"}}, "failed": {"Tauc gap, between like materials": "an error in a change of 29%, against a bar of 9% and 24% for predicting no change"}}, "atoms_in_the_cell": {"Ge": 7, "S": 7, "Se": 86}, "density_g_per_cm3": 4.043, "youngs_modulus_gpa": 11.792, "mean_coordination": 2.14, "mean_bond_length_angstrom": 2.343, "formation_energy_ev_per_atom": 0.013, "bulk_modulus_gpa": 9.983, "shear_modulus_gpa": 4.525, "failures": [], "structure_from_the_learned_potential": {"cubic_cell_side_angstrom": 14.578, "positions_angstrom": {"Ge": [[0.766, 1.97, 13.562], [8.083, 11.964, 13.873], [11.541, 11.862, 14.542], [8.436, 11.356, 10.402], [7.034, 6.796, 3.135], [12.772, 0.502, 1.191], [2.765, 14.227, 13.478]], "S": [[11.39, 11.114, 12.416], [11.912, 9.05, 7.052], [0.1, 11.537, 11.929], [3.637, 12.33, 2.885], [13.344, 13.141, 0.205], [8.146, 12.99, 11.895], [13.801, 9.656, 1.155]], "Se": [[0.965, 4.574, 9.205], [11.261, 2.371, 9.664], [6.084, 2.72, 8.219], [6.532, 11.348, 8.995], [7.473, 0.635, 5.076], [14.415, 0.763, 7.951], [0.871, 4.631, 0.941], [6.492, 6.451, 12.798], [12.519, 3.737, 6.458], [6.711, 14.264, 1.689], [13.784, 13.14, 7.486], [4.706, 2.376, 12.525], [14.178, 9.539, 4.517], [4.966, 0.094, 12.65], [13.066, 2.242, 14.21], [9.813, 4.13, 12.889], [8.001, 5.542, 1.323], [4.899, 7.835, 3.12], [9.623, 12.934, 0.811], [2.096, 1.047, 0.695], [13.417, 1.452, 9.959], [1.307, 4.242, 13.199], [10.577, 0.975, 1.978], [8.241, 9.214, 11.437], [3.085, 7.719, 12.702], [2.805, 5.417, 1.985], [8.646, 0.058, 8.722], [3.725, 13.712, 6.981], [4.265, 11.45, 6.558], [12.051, 13.426, 5.891], [11.3, 9.517, 9.039], [8.839, 13.373, 4.569], [7.353, 5.805, 10.74], [5.814, 8.289, 6.736], [8.881, 2.25, 6.004], [5.024, 10.75, 10.721], [13.161, 13.044, 3.884], [2.644, 11.901, 14.023], [4.295, 3.415, 9.475], [8.64, 9.658, 13.715], [13.948, 7.605, 0.357], [14.08, 9.81, 6.83], [13.944, 5.788, 3.636], [8.219, 3.672, 11.227], [7.306, 1.597, 0.399], [2.219, 14.366, 5.312], [2.358, 3.182, 8.002], [1.233, 6.762, 8.324], [14.476, 4.292, 5.408], [4.728, 9.174, 1.191], [4.277, 5.698, 12.899], [6.396, 0.445, 9.044], [11.609, 5.017, 11.711], [6.616, 5.19, 4.878], [9.83, 5.301, 8.161], [2.652, 8.395, 0.323], [1.22, 0.439, 11.827], [12.772, 12.438, 11.324], [8.555, 8.546, 3.697], [11.543, 7.374, 12.047], [9.918, 0.7, 10.631], [0.732, 10.107, 10.398], [14.125, 0.499, 3.166], [3.33, 3.747, 3.646], [3.692, 14.458, 3.483], [1.868, 11.624, 8.968], [13.78, 7.728, 12.586], [10.467, 7.216, 3.328], [8.092, 11.684, 6.016], [11.413, 2.718, 3.46], [5.988, 11.317, 4.967], [7.928, 8.574, 7.761], [3.254, 7.469, 9.253], [5.635, 3.55, 3.459], [10.268, 11.719, 8.93], [9.999, 6.794, 1.078], [5.465, 2.969, 0.171], [0.823, 7.585, 4.001], [9.161, 6.914, 6.574], [1.86, 11.998, 1.654], [12.168, 5.33, 8.225], [6.04, 12.405, 0.411], [3.463, 12.454, 10.498], [4.827, 6.465, 7.8], [11.684, 10.106, 1.55], [9.377, 3.593, 4.114]]}}, "structure_relaxed_by_dft": {"cubic_cell_side_angstrom": 14.566, "positions_angstrom": {"Ge": [[0.782, 1.986, 13.489], [8.079, 12.015, 13.875], [11.503, 11.934, 14.548], [8.434, 11.366, 10.391], [7.005, 6.687, 3.132], [12.781, 0.588, 1.185], [2.767, 14.201, 13.413]], "S": [[11.372, 11.102, 12.451], [11.839, 8.915, 7.154], [0.083, 11.575, 11.922], [3.616, 12.327, 2.873], [13.32, 13.205, 0.19], [8.088, 13.006, 11.874], [13.741, 9.715, 1.134]], "Se": [[0.988, 4.533, 9.332], [11.319, 2.341, 9.561], [6.097, 2.866, 8.144], [6.534, 11.261, 8.982], [7.439, 0.739, 5.179], [14.452, 0.631, 7.916], [0.821, 4.664, 0.846], [6.495, 6.529, 12.83], [12.669, 3.712, 6.632], [6.69, 14.349, 1.686], [13.713, 13.023, 7.438], [4.749, 2.371, 12.452], [14.097, 9.521, 4.577], [4.976, 0.059, 12.601], [13.06, 2.27, 14.114], [9.828, 4.106, 12.908], [7.979, 5.352, 1.396], [4.878, 7.776, 3.11], [9.595, 13.032, 0.825], [2.108, 1.052, 0.638], [13.419, 1.33, 9.902], [1.319, 4.272, 13.12], [10.608, 1.079, 2.03], [8.251, 9.243, 11.458], [3.037, 7.686, 12.676], [2.745, 5.481, 1.921], [8.58, 0.02, 8.645], [3.913, 13.64, 6.942], [4.276, 11.37, 6.461], [12.066, 13.377, 5.78], [11.253, 9.512, 9.12], [8.73, 13.45, 4.519], [7.292, 5.783, 10.777], [5.83, 8.197, 6.7], [8.945, 2.28, 6.124], [5.045, 10.703, 10.744], [13.272, 13.085, 3.807], [2.625, 11.878, 13.988], [4.274, 3.427, 9.426], [8.628, 9.699, 13.738], [13.859, 7.642, 0.401], [14.008, 9.605, 6.903], [13.776, 5.789, 3.648], [8.191, 3.661, 11.298], [7.316, 1.635, 0.366], [2.375, 14.444, 5.365], [2.294, 3.125, 8.043], [1.241, 6.711, 8.411], [14.503, 4.364, 5.421], [4.692, 9.15, 1.207], [4.296, 5.723, 12.993], [6.425, 0.649, 9.129], [11.592, 4.967, 11.63], [6.517, 5.114, 4.901], [9.936, 5.39, 8.243], [2.631, 8.41, 0.33], [1.274, 0.465, 11.738], [12.723, 12.421, 11.312], [8.517, 8.462, 3.655], [11.537, 7.314, 11.981], [9.94, 0.695, 10.491], [0.689, 10.057, 10.454], [14.199, 0.586, 3.126], [3.244, 3.848, 3.613], [3.785, 14.443, 3.479], [1.865, 11.494, 8.97], [13.751, 7.686, 12.614], [10.448, 7.156, 3.258], [8.063, 11.692, 5.919], [11.515, 2.709, 3.592], [6.0, 11.204, 4.854], [7.952, 8.528, 7.671], [3.255, 7.493, 9.305], [5.544, 3.473, 3.496], [10.257, 11.725, 8.898], [9.961, 6.608, 1.046], [5.411, 2.939, 0.115], [0.703, 7.574, 3.958], [9.148, 6.791, 6.52], [1.834, 12.043, 1.621], [12.262, 5.52, 8.157], [6.027, 12.465, 0.43], [3.453, 12.388, 10.456], [4.83, 6.443, 7.873], [11.632, 10.189, 1.573], [9.474, 3.631, 4.257]]}}, "run_times": ["melt and quench on a learned NEP in LAMMPS, and an anneal on PET-MAD-S 1.6, 6 runs (100 atoms): 1,129 to 1,425 s each on 4 vCPUs (AMD EPYC).", "r²SCAN+rVV10 relaxation in VASP, 6 runs (100 atoms): 689 to 2,756 s each on 16 vCPUs (AMD EPYC).", "r²SCAN response to a field in VASP, 3 runs (100 atoms): 1,428 to 2,305 s each on 16 vCPUs (AMD EPYC, Intel Xeon).", "r²SCAN+rVV10 force constants in VASP, 3 runs (100 atoms): 704 to 1,125 s each on 16 vCPUs (AMD EPYC, Intel Xeon).", "r²SCAN+rVV10 elastic constants in VASP, 6 runs (100 atoms): 873 to 1,684 s each on 16 vCPUs (AMD EPYC, Intel Xeon).", "HSE06 levels in VASP, 4 runs (100 atoms): 215 to 269 s each on 16 vCPUs (AMD EPYC, Intel Xeon).", "r²SCAN optical spectrum in VASP, 4 runs (100 atoms): 523 to 1,431 s each on 16 vCPUs (AMD EPYC, Intel Xeon).", "r²SCAN response to a field in VASP, with no result: 273 s on 16 vCPUs (AMD EPYC)."]}